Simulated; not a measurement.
{"material": "amorphous SiO₂/largely crystalline HfO₂ with an oxide layer of 50% Mg and 50% Sr, at 10.9×10¹⁴ cations/cm²", "family": "thinner and thicker dipole layers between amorphous silica and largely crystalline hafnia", "design": {"dopant": "Mg", "codopant": "Sr", "share": 50, "cations": 12}, "added_cations_1e14_per_cm2": {"Mg": 5.44, "Sr": 5.44}, "method": "Learned potentials made this structure. NEP89 quenched the two films, and PET-MAD relaxed them, and then, with every mass set to 25 u, melted the middle of the stack at 5000 K, held it at 3200 K for 4.5 ps, cooled it to 1400 K in 9 ps and then to 100 K, and relaxed it. r²SCAN at 500 eV (PAW, Γ point, dipole correction) then relaxed it for up to 12 steps, towards 0.12 eV/Å. Atoms tagged 0 stayed where the potentials put them, and those tagged 2 moved as one body. The undoped stacks' and crystalline oxides' values were calculated beforehand in the DFT code, with the same PAW files. A threshold shift is the vacuum step of a blank, which is the same stack with a layer of HfO₂, less this stack's. The blank's layer has as many cations as this one. What HSE06 adds to the blank is taken from a blank with eight. No cell was tested for whether bonds still join the silica to the hafnia.", "check_against_measurements": "At this dose the method failed its check. With La, Al and Y, mean shifts from the blank were 0.37 V off, where predicting no shift gives 0.29, though the three came out in the measured order. From the stack with no layer, which wasn't the check's zero, they were 0.20 V off. The measured values were interpolated or scaled from other doses, and the other elements and quantities are unchecked at this one. Measured with Mg alone, in other stacks: −0.2 V (Ritzenthaler et al., ICICDT 2015) and −0.5 V (Sato et al., VLSI Symposium 2008), both at unknown doses. Measured with Sr alone, in other stacks: the most negative of five caps of unknown dose (Kirsch et al., Applied Physics Letters, 2008), whose shifts were 0.25 to 0.6 V in size (Sivasubramani et al., VLSI Symposium 2007).", "limits": "There is no silicon channel, gate metal or fixed charge, and the layer was put at the interface by hand. The potentials have no explicit long-range electrostatics. PET-MAD's energies favour large dipoles more than r²SCAN's do, so it probably exaggerates differences between layers. The slab's free faces can set its gap. The melt's height is fixed by an assumed volume for each oxide, which the added thickness mostly repeats.", "note": "This is one small glass. Its step scatters from glass to glass by 0.6 to 1.2 V, depending on the layer, so only the mean of many is a prediction. A state's shares are as the DFT code divides it among the atoms, and another division would give other shares.", "zero_of_the_shifts": "The blank only adds HfO₂ to HfO₂, which should shift nothing, yet its vacuum step lies 0.41 ± 0.05 V from that of the stack with no layer, for an unknown cause. So the zero of these shifts is unsure by about that much, and those from the blank were mostly more negative than the measured ones.", "threshold_shift_of_all_cells_V": {"mean": -1.234, "standard_error": 0.091, "cells": 128, "mean_from_the_stack_with_no_layer": -0.824}, "r2SCAN": {"vacuum_step_hafnia_less_silica_eV": 0.431, "slab_gap_eV": 3.62, "highest_filled_state_shares": {"O": 0.96, "Si": 0.0, "Hf": 0.04, "Sr": 0.0, "Mg": 0.0}, "lowest_empty_state_shares": {"O": 0.67, "Si": 0.18, "Hf": 0.01, "Sr": 0.09, "Mg": 0.05}, "threshold_shift_V": -2.369, "largest_force_left_eV_per_angstrom": 0.076, "dopants": {"Mg": {"effective_coordination_number": 4.35, "oxygen_bond_angstrom": 2.031, "share_of_its_oxygens_on_Si": 0.57, "share_of_its_oxygens_on_Hf": 0.43}, "Sr": {"effective_coordination_number": 5.02, "oxygen_bond_angstrom": 2.564, "share_of_its_oxygens_on_Si": 0.65, "share_of_its_oxygens_on_Hf": 0.35}}, "Si_O_Si_bridges": 41, "oxygens_on_one_Si": 14, "O_O_bonds": 0}, "structure_from_the_learned_potentials": {"cell_angstrom": [10.5, 10.5, 30.0], "elements": "O O Si O O O O Si O O O Si O O O Si O Si Si O O O O O O O Si O Si Si O O O Si O O Si O Si O Si O O O O Si O O Si O Si O O O O Si O O Si O O Si Si O O Si Si O Si Si O O O Hf O Hf O Hf Hf Hf Hf Hf O O O O O Hf O O O O O O O Hf O Hf O Hf O Hf O O Hf O Hf O Hf O O O Hf O O O O Hf O O O O O Hf O Hf Hf O O O Hf O Hf O O O O Hf O Hf O O O O O Sr O Mg O Sr Mg O O Sr Mg Sr Mg O O O O Sr Mg O O Sr O Mg", "tags": "011101100111100111110100110110010101000001100110000011000111101100001101111222121222221211121211222122211122121111222122121211211211111122222121111111111111111111111111", "positions_angstrom": [[8.967, 6.445, 8.472], [2.975, 5.769, 16.213], [1.399, 3.703, 12.361], [4.797, 6.969, 9.92], [9.405, 0.626, 8.358], [9.307, 5.146, 10.643], [7.298, 2.451, 12.375], [9.169, 3.607, 6.603], [5.308, 5.463, 5.644], [6.823, 4.772, 11.015], [8.293, 6.204, 12.819], [7.977, 5.864, 11.291], [5.065, 8.743, 11.779], [7.286, 8.563, 8.236], [1.901, 3.538, 7.885], [1.57, 0.792, 11.76], [8.464, 0.619, 10.854], [2.037, 4.365, 9.295], [9.615, 0.026, 9.85], [3.012, 7.254, 11.921], [4.008, 9.13, 7.725], [3.625, 4.722, 9.441], [6.119, 5.39, 8.077], [0.86, 5.498, 9.146], [3.144, 9.224, 9.998], [7.044, 10.165, 12.796], [3.455, 10.267, 8.72], [9.04, 0.935, 13.593], [5.427, 10.025, 12.714], [6.698, 5.622, 6.525], [3.082, 10.198, 5.563], [0.48, 0.402, 10.592], [2.336, 0.606, 7.896], [7.974, 0.95, 12.355], [7.866, 4.524, 6.178], [2.768, 1.438, 10.839], [9.377, 0.523, 6.731], [7.292, 7.122, 6.17], [1.704, 3.716, 6.282], [3.676, 7.601, 5.429], [1.979, 0.696, 6.302], [1.929, 10.034, 12.652], [9.233, 4.31, 19.006], [3.804, 6.419, 7.609], [4.608, 0.813, 9.243], [3.408, 7.246, 15.658], [5.103, 2.969, 10.807], [8.884, 2.026, 6.279], [8.414, 7.812, 9.146], [9.402, 3.874, 8.188], [4.685, 5.792, 8.8], [0.396, 0.261, 6.154], [1.592, 3.767, 10.729], [2.722, 4.178, 13.162], [2.661, 4.949, 5.72], [9.754, 5.168, 9.093], [0.123, 4.007, 5.921], [0.203, 4.574, 13.011], [6.139, 3.588, 11.905], [2.099, 7.037, 18.856], [7.704, 7.267, 10.513], [7.172, 8.71, 6.602], [9.124, 10.272, 14.802], [4.96, 0.847, 11.985], [8.358, 9.813, 6.233], [4.127, 9.036, 6.108], [3.829, 6.07, 6.026], [2.122, 2.226, 5.726], [3.933, 8.026, 10.808], [4.353, 1.55, 10.679], [5.762, 9.239, 5.936], [9.529, 8.888, 9.667], [3.892, 2.92, 16.958], [7.302, 2.963, 19.057], [0.052, 4.704, 16.401], [3.824, 9.301, 23.036], [0.322, 5.42, 24.516], [2.071, 1.464, 24.139], [7.226, 8.119, 19.331], [7.319, 4.057, 23.046], [5.539, 5.607, 20.403], [2.072, 6.716, 24.144], [9.062, 5.467, 22.564], [7.324, 7.865, 24.571], [9.059, 0.216, 22.553], [0.321, 7.862, 24.566], [3.802, 9.624, 20.874], [0.321, 4.054, 23.041], [3.93, 6.806, 20.539], [0.272, 9.524, 20.86], [7.381, 1.54, 20.63], [5.574, 8.186, 22.755], [7.758, 6.052, 15.723], [2.07, 5.466, 22.56], [8.75, 6.821, 18.75], [0.413, 8.253, 19.081], [7.319, 2.612, 24.568], [7.321, 9.303, 23.036], [9.068, 2.94, 22.752], [9.033, 5.674, 20.523], [9.07, 8.187, 22.752], [0.32, 9.302, 23.037], [7.316, 0.17, 24.51], [0.345, 4.29, 20.957], [8.894, 5.429, 17.205], [9.177, 1.728, 18.708], [9.067, 1.466, 24.138], [5.57, 2.94, 22.754], [2.13, 0.348, 20.365], [5.573, 5.469, 22.562], [0.257, 6.803, 20.533], [5.487, 4.076, 18.984], [0.315, 2.973, 19.399], [1.917, 9.592, 18.831], [3.823, 0.167, 24.509], [2.073, 2.937, 22.749], [0.322, 2.61, 24.561], [9.07, 0.378, 20.462], [5.568, 0.217, 22.55], [3.822, 7.861, 24.566], [7.349, 4.268, 20.809], [2.072, 8.187, 22.752], [5.901, 6.708, 18.67], [5.573, 6.716, 24.149], [5.615, 9.374, 18.869], [3.623, 3.056, 18.914], [5.569, 1.463, 24.139], [9.539, 8.788, 14.24], [7.336, 9.513, 20.886], [0.313, 0.169, 24.509], [5.615, 0.351, 20.315], [4.781, 9.777, 14.145], [2.18, 5.754, 20.458], [3.967, 8.25, 16.786], [3.713, 4.285, 20.833], [3.934, 1.533, 20.221], [7.318, 5.42, 24.526], [9.07, 6.717, 24.148], [3.818, 2.609, 24.568], [3.822, 4.053, 23.043], [2.068, 0.214, 22.556], [7.287, 6.831, 20.858], [3.821, 5.419, 24.518], [4.517, 6.914, 14.471], [10.303, 0.107, 15.892], [5.488, 5.037, 16.7], [1.102, 2.096, 12.663], [4.05, 5.568, 13.081], [0.176, 7.518, 17.157], [8.629, 4.155, 14.211], [1.429, 5.922, 17.381], [2.099, 7.912, 14.823], [7.61, 3.816, 17.141], [0.321, 7.062, 12.715], [3.152, 8.769, 13.422], [7.083, 7.784, 14.326], [3.8, 8.207, 18.984], [0.281, 1.543, 20.771], [7.771, 10.254, 15.745], [1.928, 4.406, 18.816], [8.979, 9.491, 18.826], [2.092, 3.49, 15.504], [8.959, 0.309, 17.362], [1.888, 1.848, 18.816], [6.052, 1.461, 18.505], [5.178, 0.049, 16.675], [5.595, 4.3, 13.218], [0.552, 8.724, 15.723]]}, "structure_after_r2SCAN": {"cell_angstrom": [10.5, 10.5, 30.0], "elements": "O O Si O O O O Si O O O Si O O O Si O Si Si O O O O O O O Si O Si Si O O O Si O O Si O Si O Si O O O O Si O O Si O Si O O O O Si O O Si O O Si Si O O Si Si O Si Si O O O Hf O Hf O Hf Hf Hf Hf Hf O O O O O Hf O O O O O O O Hf O Hf O Hf O Hf O O Hf O Hf O Hf O O O Hf O O O O Hf O O O O O Hf O Hf Hf O O O Hf O Hf O O O O Hf O Hf O O O O O Sr O Mg O Sr Mg O O Sr Mg Sr Mg O O O O Sr Mg O O Sr O Mg", "tags": "011101100111100111110100110110010101000001100110000011000111101100001101111222121222221211121211222122211122121111222122121211211211111122222121111111111111111111111111", "positions_angstrom": [[8.967, 6.445, 8.472], [2.83, 5.363, 15.909], [1.372, 3.565, 12.262], [4.813, 6.982, 9.884], [9.405, 0.626, 8.358], [9.278, 5.108, 10.621], [7.284, 2.352, 12.302], [9.169, 3.607, 6.603], [5.308, 5.463, 5.644], [6.785, 4.715, 10.977], [8.251, 6.086, 12.793], [7.94, 5.814, 11.265], [4.941, 8.696, 11.758], [7.286, 8.563, 8.236], [1.901, 3.538, 7.885], [1.572, 0.673, 11.744], [8.435, 0.539, 10.793], [2.027, 4.353, 9.287], [9.617, -0.018, 9.83], [2.923, 7.136, 11.782], [4.008, 9.13, 7.725], [3.609, 4.736, 9.449], [6.119, 5.39, 8.077], [0.86, 5.498, 9.146], [3.096, 9.199, 9.951], [6.962, 10.07, 12.687], [3.455, 10.267, 8.72], [9.013, 0.751, 13.503], [5.347, 9.952, 12.703], [6.698, 5.622, 6.525], [3.082, 10.198, 5.563], [0.479, 0.301, 10.583], [2.336, 0.606, 7.896], [7.923, 0.829, 12.294], [7.866, 4.524, 6.178], [2.736, 1.358, 10.803], [9.377, 0.523, 6.731], [7.292, 7.122, 6.17], [1.704, 3.716, 6.282], [3.676, 7.601, 5.429], [1.979, 0.696, 6.302], [1.99, 9.941, 12.637], [9.081, 3.814, 18.745], [3.804, 6.419, 7.609], [4.608, 0.813, 9.243], [3.222, 6.895, 15.488], [5.072, 2.916, 10.783], [8.884, 2.026, 6.279], [8.414, 7.812, 9.146], [9.402, 3.874, 8.188], [4.685, 5.792, 8.8], [0.396, 0.261, 6.154], [1.531, 3.636, 10.63], [2.732, 3.965, 13.013], [2.661, 4.949, 5.72], [9.754, 5.168, 9.093], [0.123, 4.007, 5.921], [0.196, 4.444, 12.895], [6.128, 3.509, 11.869], [1.84, 6.492, 18.632], [7.695, 7.236, 10.498], [7.172, 8.71, 6.602], [9.101, 9.99, 14.618], [4.878, 0.812, 12.032], [8.358, 9.813, 6.233], [4.127, 9.036, 6.108], [3.829, 6.07, 6.026], [2.122, 2.226, 5.726], [3.858, 7.978, 10.754], [4.32, 1.501, 10.697], [5.762, 9.239, 5.936], [9.552, 8.856, 9.618], [3.692, 2.312, 16.7], [7.085, 2.43, 18.807], [-0.145, 4.214, 16.111], [3.591, 8.656, 22.765], [0.089, 4.774, 24.245], [1.838, 0.819, 23.869], [7.004, 7.576, 19.081], [7.086, 3.412, 22.775], [5.327, 5.044, 20.132], [1.839, 6.071, 23.873], [8.829, 4.822, 22.294], [7.091, 7.219, 24.3], [8.826, -0.429, 22.282], [0.088, 7.217, 24.296], [3.544, 9.002, 20.569], [0.088, 3.408, 22.771], [3.71, 6.194, 20.264], [0.015, 8.906, 20.6], [7.157, 0.963, 20.383], [5.341, 7.541, 22.484], [7.594, 5.659, 15.585], [1.838, 4.821, 22.29], [8.619, 6.353, 18.566], [0.134, 7.648, 18.874], [7.086, 1.966, 24.298], [7.088, 8.658, 22.766], [8.835, 2.295, 22.482], [8.814, 5.111, 20.293], [8.838, 7.541, 22.481], [0.087, 8.656, 22.767], [7.083, -0.476, 24.24], [0.159, 3.672, 20.688], [8.752, 4.973, 17.016], [8.934, 1.229, 18.477], [8.834, 0.821, 23.868], [5.337, 2.295, 22.484], [1.88, -0.244, 20.092], [5.34, 4.823, 22.292], [0.049, 6.197, 20.336], [5.259, 3.55, 18.692], [0.106, 2.396, 19.129], [1.577, 9.054, 18.536], [3.59, -0.478, 24.238], [1.84, 2.292, 22.479], [0.089, 1.965, 24.291], [8.837, -0.189, 20.22], [5.336, -0.428, 22.28], [3.589, 7.216, 24.296], [7.14, 3.676, 20.524], [1.839, 7.542, 22.481], [5.729, 6.152, 18.383], [5.34, 6.07, 23.878], [5.419, 8.851, 18.623], [3.428, 2.482, 18.687], [5.336, 0.817, 23.868], [9.536, 8.55, 13.999], [7.111, 8.923, 20.637], [0.08, -0.476, 24.238], [5.398, -0.219, 20.088], [4.715, 9.638, 14.122], [1.948, 5.15, 20.197], [3.673, 7.867, 16.673], [3.481, 3.667, 20.549], [3.702, 0.929, 19.968], [7.085, 4.775, 24.256], [8.837, 6.072, 23.877], [3.585, 1.964, 24.298], [3.589, 3.408, 22.772], [1.836, -0.431, 22.286], [7.05, 6.248, 20.595], [3.588, 4.774, 24.247], [4.379, 6.772, 14.309], [10.23, -0.227, 15.77], [5.353, 4.514, 16.422], [1.061, 1.972, 12.626], [3.993, 5.393, 12.976], [-0.06, 6.962, 16.87], [8.642, 3.922, 14.062], [1.267, 5.41, 17.102], [1.943, 7.603, 14.64], [7.438, 3.351, 16.918], [0.304, 6.897, 12.648], [3.134, 8.554, 13.38], [7.016, 7.557, 14.358], [3.55, 7.688, 18.806], [0.056, 0.943, 20.49], [7.717, 9.854, 15.493], [1.735, 3.848, 18.496], [8.732, 8.969, 18.554], [1.935, 2.994, 15.276], [8.76, -0.172, 17.15], [1.688, 1.283, 18.569], [5.796, 0.97, 18.297], [4.748, -0.276, 16.561], [5.573, 4.184, 13.193], [0.439, 8.374, 15.655]]}, "run_times": ["melt and quench of 2 cells with the learned potential PET-MAD, 64 runs (168 atoms): 3,238 to 5,884 s each on 4 vCPUs (AMD EPYC, Intel Xeon).", "r²SCAN relaxation, 128 runs (168 atoms): 125 to 979 s each on 16 vCPUs (AMD EPYC, Intel Xeon).", "HSE06 single point, 4 runs (168 atoms): 448 to 914 s each on 16 vCPUs (AMD EPYC, Intel Xeon)."]}